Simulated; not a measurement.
{"formula": "Zn3Mn3(AsO4)4", "space_group": "P2_1/c", "property": "magnetic ground state among collinear orders", "method": {"name": "r²SCAN+U (U = 1.7 eV on Mn)", "program": "dft", "known_error": "On oxides and halides with a U in our tests, it told rightly whether a magnet has a net moment or is an antiferromagnet in 158 of 184, missed measured ordered moments by 0.3 μB on average, and gave an order to 10 of 11 that really have none. Its competing phases and elements may have used any of our builds. Put on one zero, their energies agreed within 0.13 meV per atom in nine of ten, but about one magnetic run in fifty ended in another state."}, "notes": ["The moments are spins alone, and a site's is that within a sphere whose radius is about 0.4 of its atom's shortest bond.", "A label such as Mn1 counts that element's sites, in the structure's order.", "In our tests on oxides of divalent Mn or Ni, the gap in r²SCAN with a U was mostly too narrow, by up to 1.8 eV."], "caution": "Some of these results are doubtful; see the notes after them.", "values": {"magnetic_order": "antiferromagnetic", "kind_of_order_is_decided_in_this_method": true, "net_moment_μB_per_formula_unit": 0.0, "site_moments_μB": {"Mn1": [4.12, -4.12], "Mn2": [4.18, -4.18], "O8": [0.03, -0.03]}, "list_of_orders": [{"order": "the ground state's order (spins opposed in none of the Mn1–Mn2 pairs at 3.56 Å and all at 3.80 Å)", "energy_meV_per_magnetic_atom": -5.9}, {"order": "spins opposed in all of the Mn1–Mn2 pairs at 3.56 Å, all at 3.80 Å and all of the Mn2–Mn2 pairs at 6.11 Å", "energy_meV_per_magnetic_atom": -4.3}, {"order": "spins opposed in all of the Mn1–Mn2 pairs at 3.56 Å, all at 3.80 Å and none of the Mn2–Mn2 pairs at 6.11 Å", "energy_meV_per_magnetic_atom": -4.3}, {"order": "parallel spins", "energy_meV_per_magnetic_atom": 0}]}, "structure": {"cell": {"a": 8.439, "b": 5.286, "c": 15.87, "beta": 109.5}, "sites": [["Zn", "2a", 0, 0, 0], ["Zn", "4e", 0.2867, 0.0887, 0.2774], ["Mn", "2d", 0.5, 0, 0.5], ["Mn", "4e", 0.2118, 0.5317, 0.3775], ["As", "4e", 0.0323, -0.0017, 0.6437], ["As", "4e", 0.4149, 0.5201, 0.6084], ["O", "4e", 0.0089, 0.6838, 0.6224], ["O", "4e", 0.0822, 0.1807, 0.5713], ["O", "4e", 0.1579, 0.5862, 0.8462], ["O", "4e", 0.1787, 0.0686, 0.745], ["O", "4e", 0.2532, 0.5935, 0.5151], ["O", "4e", 0.3831, 0.5845, 0.7037], ["O", "4e", 0.4266, 0.2291, 0.8943], ["O", "4e", 0.4942, 0.7416, 0.8985]], "relaxed_in": "r²SCAN+U (U = 1.7 eV on Mn)", "starting_structure": "a calculated one from the Materials Project"}, "ground_state": {"method": "r²SCAN+U", "program": "dft", "energy_above_hull_meV_per_atom": 37}, "notes_on_the_results": {"notes": ["By their coarse meshes of k-points, the list's energies can be several meV off.", "Spins are parallel out to 3.56 Å, and opposed in all of the Mn1–Mn2 pairs at 3.80 Å and in all of the Mn2–Mn2 pairs at 5.13 Å.", "This is the lowest state found from 18 collinear starts. The list's distances and energies, per Mn, are from rougher runs with fewer k-points, on the structure relaxed from parallel spins. With the full k-points, and relaxed only where that promised a gain, this state lies 5.9 meV per Mn below parallel spins. Relaxing this order promised next to no gain, so its structure is the one to which the parallel start relaxed. The list leaves out further states, from −3.3 up."]}}